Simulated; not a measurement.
{"what": "The least recoil energy that knocks Ru off a surface, as in sputtering and in the ion step of plasma atomic layer etching", "surface": "bare Ru(10-10), then modified (added O: 6 in the cell, or 6.5 per nm²)", "kick": "It's given to the Ru atom, along the outward normal.", "series": "Other records change the material, its ending, the modifier, its coverage, the kicked atoms or the angle.", "method": "Born–Oppenheimer molecular dynamics in plane-wave PAW DFT, with r²SCAN in VASP, a cutoff of 400 eV and no dipole correction. It has a shifted 2×2 mesh, Gaussian smearing of 0.2 eV, whose free energy it follows, and the PAW files O and Ru.", "search": "The kicked atoms are given one common velocity, and the rest start still, at 0 K. Velocity Verlet moves them on VASP's forces, with no thermostat and a time step that keeps each move under about 0.1 Å. As bonds stretch, the electrons are solved again from spin-polarised starts, and a lower state is taken. A trial near the threshold then goes back to about where that state became the lower. The energy that it still gains is added to the outward motion of the kicked atoms and their ligands. A trial ends once the leading atom has turned back, or has come clear, with whatever it carries, by 2.5 Å more than the covalent radii's sum and at least 4 Å, or by 0.8 Å less once it's over the whole slab and pulled by under 0.2 eV/Å. One that does neither in 1.6 ps or 700 steps, or that nears the slab's next image, counts as not leaving. One that is clear counts as leaving if it has energy to spare. That is its kinetic energy along the normal, less the binding that remains and the numerical drift of the total energy, of which a hot molecule, or one with atoms that weren't kicked, is charged only its rise's share. The binding comes from the slab and the fragment calculated apart, each neutral and as it stands. Kicks are tried until one that takes it off and one that doesn't lie within 6%. That assumes that a stronger kick never does less, which can fail where the atom runs into others or can take them with it. Where that seemed likely, a weaker kick was tried too.", "limits": "This is one site and one direction, and counts only the first flight. What leaves is taken to be neutral, and the electrons stay in their lowest state that was found. Their total spin is free to change, which a real flight may be too quick for, and would then cost more. There are no vibrations, which would spread the threshold, and no spin–orbit coupling, which would lower it for a heavy open-shell atom. It isn't the ion energy at which sputtering begins, since an ion passes on only part of its energy, and that has to be turned outwards.", "check_against_measurements": "Three thresholds in r²SCAN were checked against electron-beam damage. A threshold's largest part is the energy to free an atom, which was checked by 24 elements' cohesive energies, without zero-point or spin–orbit terms. In r²SCAN those are a mean of 0.36 eV (6%) off, and the differences between elements 0.51 eV (25%), of which 94% have the right sign. The three thresholds meet the marks that were set beforehand, but those differences miss theirs, of 20%, so a comparison between elemental solids is rough. Ru's own cohesive energy is 6.36 eV, 5.7% under the measured one (Kittel, 2005). Its bonds to other elements weren't checked.", "slab": "Ru₆₄O₆, over 92 Å². The slab was cut from the bulk crystal, with 8 atomic layers. The lowest 2 are held at the bulk's places. The modified layer is the lowest, in r²SCAN+rVV10 in our DFT code, of those that learned potentials proposed after 8,540 trial structures. A plasma leaves a layer that is less ordered, and often thicker. Its lattice is r²SCAN+rVV10's, from our DFT code. Its free atoms were relaxed in r²SCAN in VASP, to a largest force of 0.04 eV/Å.", "threshold_in_r²SCAN": {"eV": 10.9, "between_eV": [10.77, 11.1], "found": "as the middle of those two kicks, to within 1.5%", "the_Ru_leaves_just_above_it_as": "Ru", "ratio_to_the_frozen_removal_energy": 1.29, "note": "After a kick of 10.77 eV, Ru turns back, with any bonds to the slab stretched far or broken. It then still has 0.6 eV of sideways motion, and wasn't followed further, so it might bounce off, and a kick under this threshold remove it in the end."}, "the_kicked_atoms": {"about": "In r²SCAN, before the kick. Bonds are judged by distance, up to 1.25 times the covalent radii's sum, but none is counted between a compound's cations, and only one for an H on a non-metal. Bader's charges scatter by about 0.1 e between like atoms.", "kicked_mass_Da": 101.1, "depth_of_the_Ru_under_the_highest_atom_Å": 1.01, "bonds_to_the_rest_Å": {"Ru–Ru": [2.49, 2.57, 2.59, 2.63, 2.69, 2.7, 2.79, 3.0], "Ru–O": [2.03, 2.04]}, "in_the_way": "Going straight, a kicked Ru would pass 1.76 Å from O 68. They're 2.03 Å apart at rest, and their covalent radii sum to 2.12. So it probably has to squeeze past, and the threshold may not be a measure of its bonds alone.", "Bader_charges_e": {"the_kicked_Ru": 0.5, "mean_of_the_atoms_that_hold_it": {"O": -0.81, "Ru": 0.23}}}, "frozen_removal_energy": {"about": "The energy to take the kicked atoms far away with every atom frozen, theirs and the slab's, as single points on the r²SCAN structure. The slab and the free atoms are each neutral, and each the lowest that a few starting spins led to. The other methods start from r²SCAN's electronic states, and only rVV10 has long-range dispersion. Nothing relaxes, so it's more than a desorption energy.", "eV": {"r²SCAN": 8.45, "r²SCAN+rVV10": 8.87, "PBEsol": 10.13, "RPBE": 7.63}, "the_methods": "agree that it costs energy", "spread_eV": 2.5, "spread_%_of_r²SCAN's": 29.6, "moments_in_r²SCAN_μB": {"free Ru": 4, "the slab that is left": 0.98}, "note": "The slab that is left has 0.0 μB in PBEsol and 0.0 μB in RPBE."}, "trials_in_r²SCAN": [{"kick_eV": 10.77, "outcome": "the Ru turned back, while still moving fast sideways", "after_fs": 413, "steps_calculated": 146, "highest_rise_Å": 4.79, "gained_by_changes_of_spin_state_eV": 0.04, "drift_of_the_total_energy_%_of_the_kick": 1.3}, {"kick_eV": 11.1, "outcome": "Ru leaves", "after_fs": 266, "steps_calculated": 95, "highest_rise_Å": 5.42, "kinetic_energy_along_the_normal_eV": 0.43, "binding_that_remains_eV": 0.23, "spare_eV": 0.12, "gained_by_changes_of_spin_state_eV": 0.07, "drift_of_the_total_energy_%_of_the_kick": 0.7}, {"kick_eV": 11.43, "outcome": "Ru leaves", "after_fs": 181, "steps_calculated": 68, "highest_rise_Å": 4.85, "kinetic_energy_along_the_normal_eV": 1.28, "binding_that_remains_eV": 0.24, "spare_eV": 1.07, "gained_by_changes_of_spin_state_eV": 0.03, "drift_of_the_total_energy_%_of_the_kick": -0.2}, {"kick_eV": 12.13, "outcome": "Ru leaves", "after_fs": 153, "steps_calculated": 59, "highest_rise_Å": 4.76, "kinetic_energy_along_the_normal_eV": 2.36, "binding_that_remains_eV": 0.25, "spare_eV": 2.07, "gained_by_changes_of_spin_state_eV": 0.07, "drift_of_the_total_energy_%_of_the_kick": 0.3}], "the_slowest_flight_that_left": {"about": "In r²SCAN, after the kick of 11.1 eV. The rise, the kinetic energy and the pull are along the normal, for the centre of mass of the kicked atoms with any ligands that hung on them, less any that have broken away. Their moment is that within the PAW spheres, which hold only part of it.", "columns": ["fs", "rise_Å", "kinetic_energy_eV", "the_cell's_potential_energy_eV", "pull_back_eV_per_Å", "moment_μB"], "rows": [[13.13, 0.58, 9.27, 1.63, 3.95, 0.0], [24.13, 1.03, 8.1, 2.45, 2.16, 2.22], [38.31, 1.57, 6.86, 3.94, 2.44, 2.74], [51.16, 2.01, 5.73, 4.93, 2.54, 2.89], [68.23, 2.54, 4.5, 5.91, 2.05, 2.77], [86.23, 3.04, 3.36, 6.59, 2.56, 2.74], [107.23, 3.51, 2.06, 7.97, 2.65, 2.78], [137.23, 4.01, 1.07, 8.82, 0.82, 3.4], [176.23, 4.51, 0.69, 9.17, 0.62, 3.49], [224.1, 5.02, 0.5, 9.11, 0.24, 3.45]], "hardest_pull_eV_per_Å": 4.25, "at_a_rise_of_Å": 0.41, "as_Ru_comes_clear": {"angle_from_the_normal_deg": 45, "kinetic_energy_of_its_sideways_motion_eV": 0.43, "kinetic_energy_of_the_slab_eV": 1.0, "largest_move_of_an_atom_of_the_slab_Å": 1.21}}, "least_energy_of_a_particle_that_could_give_the_kick": {"about": "By the kinematics of one elastic head-on collision, from the r²SCAN threshold. They hold only for one direct hit from behind the atom, as by an electron that has crossed a thin foil, and aren't thresholds for a plasma's ions.", "an_ion_eV": {"He": 74.6, "Ne": 19.7, "Ar": 13.5, "Kr": 11.0, "Xe": 11.1}, "an_electron_keV": 370.0}, "tests_of_the_method": {"The frozen removal energy in r²SCAN on a shifted 3×4 mesh": {"eV": 8.4, "difference_eV": -0.05, "difference_%": -0.6}}, "structure": {"about": "In Å, with atoms counted from 0.", "cell": [[10.788, 0.0, 0.0], [0.0, 8.504, 0.0], [0.0, 0.0, 22.7]], "symbols": ["Ru", "Ru", "Ru", "Ru", "Ru", "Ru", "Ru", "Ru", "Ru", "Ru", "Ru", "Ru", "Ru", "Ru", "Ru", "Ru", "Ru", "Ru", "Ru", "Ru", "Ru", "Ru", "Ru", "Ru", "Ru", "Ru", "Ru", "Ru", "Ru", "Ru", "Ru", "Ru", "Ru", "Ru", "Ru", "Ru", "Ru", "Ru", "Ru", "Ru", "Ru", "Ru", "Ru", "Ru", "Ru", "Ru", "Ru", "Ru", "Ru", "Ru", "Ru", "Ru", "Ru", "Ru", "Ru", "Ru", "Ru", "Ru", "Ru", "Ru", "Ru", "Ru", "Ru", "Ru", "O", "O", "O", "O", "O", "O"], "positions": [[2.697, 1.063, 2.0], [2.697, 5.315, 2.0], [5.394, 1.063, 2.0], [5.394, 5.315, 2.0], [8.091, 1.063, 2.0], [8.091, 5.315, 2.0], [0.0, 1.063, 2.0], [0.0, 5.315, 2.0], [4.045, 3.189, 2.779], [4.045, 7.441, 2.779], [6.742, 3.189, 2.779], [6.742, 7.441, 2.779], [9.44, 3.189, 2.779], [9.44, 7.441, 2.779], [1.348, 3.189, 2.779], [1.348, 7.441, 2.779], [4.046, 1.059, 4.274], [4.045, 5.319, 4.286], [6.743, 1.069, 4.277], [6.733, 5.314, 4.28], [9.438, 1.064, 4.272], [9.441, 5.321, 4.287], [1.347, 1.062, 4.278], [1.354, 5.309, 4.279], [5.394, 3.181, 5.062], [5.396, 7.442, 5.066], [8.089, 3.19, 5.069], [8.082, 7.439, 5.067], [-0.002, 3.185, 5.057], [-0.001, 7.44, 5.061], [2.703, 3.189, 5.053], [2.697, 7.445, 5.05], [5.396, 1.062, 6.687], [5.401, 5.318, 6.678], [8.096, 1.068, 6.678], [8.079, 5.315, 6.691], [-0.001, 1.058, 6.675], [0.0, 5.31, 6.659], [2.697, 1.058, 6.67], [2.7, 5.315, 6.658], [6.742, 3.205, 7.437], [6.747, 7.462, 7.4], [9.438, 3.226, 7.387], [9.433, 7.456, 7.415], [1.355, 3.146, 7.434], [1.341, 7.414, 7.363], [4.053, 3.193, 7.368], [4.038, 7.45, 7.438], [6.746, 1.027, 8.986], [6.722, 5.323, 9.019], [9.43, 1.082, 8.971], [9.471, 5.313, 8.985], [1.353, 0.991, 8.947], [1.367, 5.288, 8.948], [4.058, 1.08, 8.984], [4.014, 5.305, 8.961], [7.977, 3.174, 9.758], [8.24, 7.429, 9.76], [0.135, 3.213, 9.691], [-0.061, 7.467, 9.714], [2.61, 3.249, 9.684], [2.773, 7.44, 9.735], [5.482, 3.193, 9.758], [5.244, 7.434, 9.731], [9.539, 2.234, 10.664], [1.407, -0.04, 10.716], [6.728, 1.955, 10.756], [6.676, 6.506, 10.679], [-1.259, 6.228, 10.774], [3.944, 2.221, 10.678]], "held_atoms": [0, 1, 2, 3, 4, 5, 6, 7, 8, 9, 10, 11, 12, 13, 14, 15], "kicked_atoms": [57], "direction_of_the_kick": [0, 0, 1], "moves_of_over_0.2_Å_by_the_end_of_the_trial_at_11.1_eV": {"Ru 43": [-0.01, 0.04, 0.22], "Ru 51": [-0.05, -0.21, -0.12], "Ru 57": [1.19, -1.19, 5.42], "Ru 59": [0.09, 0.08, 0.32], "O 65": [0.08, 0.23, 0.04], "O 67": [-0.59, -0.32, 0.09], "O 68": [0.91, 0.38, 0.7]}}, "run_times": ["r²SCAN relaxation in VASP (70 atoms): 1,331 s on 32 vCPUs (AMD EPYC).", "single point in VASP (r²SCAN), 7 runs (69 to 70 atoms): 295 to 5,593 s each on 32 vCPUs (AMD EPYC, Intel Xeon).", "single points of a free atom or molecule in VASP, in several spin states (r²SCAN) (1 atoms): 631 s on 16 vCPUs (AMD EPYC).", "a leg of a r²SCAN trajectory in VASP, 27 runs (70 atoms): 2,299 to 14,150 s each on 32 vCPUs (AMD EPYC, Intel Xeon).", "single points in VASP (r²SCAN, r²SCAN+rVV10, PBEsol, RPBE), 2 runs (69 to 70 atoms): 538 to 1,229 s each on 32 vCPUs (AMD EPYC).", "single points of a free atom or molecule in VASP, in several spin states (r²SCAN, r²SCAN+rVV10, PBEsol, RPBE) (1 atoms): 620 s on 16 vCPUs (AMD EPYC).", "r²SCAN single point in VASP, with Bader's charges by critic2 (70 atoms): 294 s on 32 vCPUs (Intel Xeon)."]}